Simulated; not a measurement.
{"formula": "Ca8PdAu2", "space_group": "Cm", "property": "relaxed structure and formation energy", "method": {"name": "r²SCAN", "program": "dft", "known_error": "On alloys and other crystals with few anions or none in our tests, it missed measured formation enthalpies by 0.05 eV per atom and volumes by 1.5% on average. Its competing phases and elements may have used any of our builds. Put on one zero, their energies agreed within 0.13 meV per atom in nine of ten, but about one magnetic run in fifty ended in another state."}, "notes": ["A learned potential took the relaxation's first steps, and DFT finished it. No distortion of lower symmetry was looked for, except any that an order of spins or orbitals brings, so the crystal may be unstable against one.", "The values with spin–orbit coupling rest on a further run, with no atom moved. All the others leave it out.", "The hull is built from a list of measured and predicted phases of these elements, in the same method. Most of those were relaxed by a learned potential and then loosely by DFT, which in a few left the potential's cell as it was.", "In our tests the cohesive energies of 22 transition metals missed by 0.4 eV per atom on average, and a compound carries its elements' errors in proportion.", "The states at the Fermi level are averaged over about 0.1 eV.", "A label such as Ca1 counts that element's sites, in the structure's order.", "The formation energy is relative to fcc Ca, fcc Pd (ferromagnetic in r²SCAN, unlike the real metal; the moments lower that metal by about 10 meV per Pd atom) and fcc Au.", "Our list of phases has no other structure of this formula, so none was compared."], "structure": {"cell": {"a": 8.865, "b": 13.166, "c": 6.456, "beta": 109.86}, "sites": [["Ca", "2a", 0, 0, 0], ["Ca", "2a", 0.2908, 0, 0.6217], ["Ca", "4b", 0.1366, 0.2936, 0.7935], ["Ca", "4b", 0.3493, 0.3703, 0.392], ["Ca", "4b", 0.435, 0.1326, 0.1854], ["Pd", "2a", 0.6395, 0, 0.0064], ["Au", "4b", 0.1528, 0.1851, 0.326]], "relaxed_in": "r²SCAN", "before_relaxation": {"source": "a calculated one from the Alexandria database", "space_group": "Cm", "cell": {"a": 8.927, "b": 13.35, "c": 6.335, "beta": 109.83}, "sites": [["Ca", "2a", 0, 0, 0], ["Ca", "2a", 0.2892, 0, 0.6268], ["Ca", "4b", 0.1379, 0.2911, 0.8028], ["Ca", "4b", 0.3499, 0.3714, 0.3982], ["Ca", "4b", 0.4357, 0.1307, 0.193], ["Pd", "2a", 0.6405, 0, 0.0045], ["Au", "4b", 0.151, 0.1864, 0.3245]]}}, "values": {"formation_energy_eV_per_atom": -0.439, "energy_above_hull_meV_per_atom": 80, "cohesive_energy_eV_per_atom": 2.95, "band_gap_eV": 0.0, "states_at_fermi_level_per_eV_per_atom": 0.69, "unenhanced_sommerfeld_coefficient_mJ_per_K2_per_mol_of_atoms": 1.63, "density_g_per_cm3": 3.85, "volume_Å3_per_atom": 32.22, "magnetic_order": "none", "formation_energy_with_spin_orbit_eV_per_atom": -0.446, "band_gap_with_spin_orbit_eV": 0.0, "states_at_fermi_level_with_spin_orbit_per_eV_per_atom": 0.67, "dimensions_of_bonding": 3, "is_polar": true, "nearest_neighbours_Å": {"Ca–Au": 2.94, "Ca–Pd": 3.02}, "neighbours": {"Ca1 and Ca2": "2 Au at 3.08 to 3.20 Å, 1 Pd at 3.21 to 3.24 Å and 10 Ca at 3.66 to 4.11 Å", "Ca3": "1 Pd at 3.04 Å, 2 Au at 3.39 and 3.68 Å and 8 Ca at 3.65 to 4.08 Å", "Ca4 and Ca5": "2 Au at 2.94 to 3.02 Å, 1 Pd at 3.02 to 3.07 Å and 9 Ca at 3.41 to 4.07 Å", "Pd": "8 Ca at 3.02 to 3.24 Å", "Au": "8 Ca at 2.94 to 3.68 Å"}, "lowest_mixture_of_other_formulas": [{"formula": "Ca5Au2", "space_group": "C2/c", "share_of_atoms": 0.636, "formation_energy_eV_per_atom": -0.573, "structure_is_from": "the Materials Project"}, {"formula": "Ca3Pd", "space_group": "Pnma", "share_of_atoms": 0.364, "formation_energy_eV_per_atom": -0.424, "structure_is_from": "the Materials Project"}], "energy_above_that_mixture_meV_per_atom": 80}, "notes_on_the_results": {"notes": ["No lower state came from starting with parallel or opposed spins."]}, "run_times": {"relaxation_and_ground_state": ["The learned potential PET-MAD, first guess at the structure, which DFT may not use (11 atoms): 18 s on 4 vCPUs (AMD EPYC).", "r²SCAN single point, 2 runs (11 atoms): 50 s (96 k-points, light settings) and 76 s (24 k-points, spin-polarised) on 4 vCPUs (Intel Xeon).", "r²SCAN single point, 12 runs (11 atoms): from 21 s (270 k-points) to 62 s (96 k-points, spin-polarised, light settings) on 16 vCPUs (Intel Xeon), summing to 7.1 min.", "r²SCAN relaxation (11 atoms, 135 k-points, 5 steps): 26 s on 16 vCPUs (Intel Xeon).", "r²SCAN single point with band energies (11 atoms, 150 k-points, bands at 188 k-points): 30 s on 16 vCPUs (Intel Xeon).", "r²SCAN single point with density of states (11 atoms, 75 k-points, 600-point k-mesh for the density of states): 38 s on 16 vCPUs (Intel Xeon).", "r²SCAN+SOC single point with density of states (11 atoms, 75 k-points, 600-point k-mesh for the density of states): 1.8 min on 16 vCPUs (Intel Xeon).", "Together these used 3.0 vCPU-hours."]}}